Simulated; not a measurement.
{"formula": "Ca7Ag3N2", "space_group": "Cmmm", "property": "electric field gradients and quadrupole couplings", "method": {"name": "r²SCAN", "program": "dft", "known_error": "In our tests on 74 crystals, 83 quadrupole couplings of various elements lay typically 10% from the measured ones, and within 25% four times in five, though small ones can be far off."}, "notes": ["The gradients are for atoms at rest. Vzz is the tensor's principal value of largest size. A coupling is the size of eQVzz/h, for the isotope's tabulated quadrupole moment Q (Stone, IAEA, INDC(NDS)-0833, 2021). A site's number counts its element's sites in the structure's order."], "caution": "Some of these results are doubtful; see the notes after them.", "values": {"sites": {"Ca1": {"Vzz_1e21_V_per_m2": -8.4, "asymmetry": 0.0, "isotope": "43Ca", "quadrupole_coupling_size_MHz": 8.29, "highest_NQR_line_MHz": 1.78}, "Ca2": {"Vzz_1e21_V_per_m2": -5.2, "asymmetry": 0.23, "isotope": "43Ca", "quadrupole_coupling_size_MHz": 5.13, "highest_NQR_line_MHz": 1.09}, "Ca3": {"Vzz_1e21_V_per_m2": -9.5, "asymmetry": 0.01, "isotope": "43Ca", "quadrupole_coupling_size_MHz": 9.37, "highest_NQR_line_MHz": 2.01}, "Ca4": {"Vzz_1e21_V_per_m2": -10.4, "asymmetry": 0.05, "isotope": "43Ca", "quadrupole_coupling_size_MHz": 10.3, "highest_NQR_line_MHz": 2.2}, "Ag1": {"Vzz_1e21_V_per_m2": null}, "Ag2": {"Vzz_1e21_V_per_m2": 3.35, "asymmetry": 0.02}, "N": {"Vzz_1e21_V_per_m2": 0.22, "asymmetry": 0.27, "Vzz_axis": "along a (towards a neighbouring Ca)", "isotope": "14N", "quadrupole_coupling_size_MHz": 0.111, "highest_NQR_line_MHz": 0.091}}}, "structure": {"cell": {"a": 4.856, "b": 24.204, "c": 4.799}, "sites": [["Ca", "2a", 0, 0, 0], ["Ca", "4i", 0, 0.1979, 0], ["Ca", "4i", 0, 0.3997, 0], ["Ca", "4j", 0, 0.1, 0.5], ["Ag", "2c", 0.5, 0, 0.5], ["Ag", "4j", 0, 0.2882, 0.5], ["N", "4i", 0, 0.1018, 0]], "relaxed_in": "r²SCAN", "starting_structure": "a calculated one, made by putting other elements into a structure from the Materials Project or the Crystallography Open Database and relaxing it with the learned potential PET-OMat"}, "ground_state": {"method": "r²SCAN", "program": "dft", "energy_above_hull_meV_per_atom": 42, "magnetic_order": "none"}, "notes_on_the_results": {"notes": ["In 10²¹ V/m², Vzz comes out as +0.43 (asymmetry 0.65) at Ag1. That isn't given as a value, since it changes much with the k-points.", "At N, a coarser mesh of k-points changes the gradient by 7%.", "By Löwdin's projections, N's p orbital along the axis of Vzz holds 1.46 electrons, and the two across it 1.46 each on average. These counts move charge from anions to cations, so they compare only between sites with like neighbours, and to about 0.03 electron. In our tests an imbalance of under 0.2 electron followed the gradient poorly.", "At Ca1, Ca2, Ca3, Ca4 and Ag2, a coarser mesh of k-points may change the gradient by up to a quarter, or by 0.04 × 10²¹ V/m² where it is small."]}, "run_times": {"this_property": ["r²SCAN single point with electric field gradients, 2 runs (12 atoms): 9 s (360 k-points) and 19 s (704 k-points) on 16 vCPUs (AMD EPYC).", "r²SCAN single point (12 atoms, 360 k-points): 13 s on 16 vCPUs (AMD EPYC).", "Together these used 11 vCPU-minutes."]}}